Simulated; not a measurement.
{"formula": "C12H22N10O8", "space_group": "P-1", "property": "Bader charges", "method": {"name": "r²SCAN+rVV10, with Bader's analysis of the density", "program": "our DFT code", "known_error": "In our tests on over 100 crystals, our DFT code's and VASP's mean charges of an element differed by 0.01 e in the median, and by about 0.3 e at most, in perchlorates, where our DFT code's match a calculation with all the electrons."}, "notes": ["Sites are numbered by element in the order of the structure's list, and are given only where an element's atoms differ by 0.05 e or more.", "A Bader charge is not an oxidation state: in a salt it's usually smaller, and in an alloy it also counts how the atoms share the space.", "Our own script averages the atoms' charges, and gives any maximum of the density on a bond between two like atoms of a non-metal or metalloid to those atoms.", "The remaining notes are on the crystal's structure and ground state.", "In a crystal of molecules, the gap in r²SCAN+rVV10 was typically 35 to 45% narrower than by G₀W₀ in our tests."], "structure": {"cell": {"a": 6.305, "b": 7.412, "c": 9.514, "alpha": 99.26, "beta": 92.37, "gamma": 91.96}, "sites": [["C", "2i", 0.0187, 0.2451, 0.1467], ["C", "2i", 0.1494, 0.2843, 0.2817], ["C", "2i", 0.1704, 0.8463, 0.8433], ["C", "2i", 0.2007, 0.8754, 0.6947], ["C", "2i", 0.214, 0.3548, 0.9482], ["C", "2i", 0.2618, 0.8739, 0.9833], ["H", "2i", -0.0075, 0.7362, 0.5259], ["H", "2i", 0.0974, 0.0665, 0.3907], ["H", "2i", 0.1658, 0.4286, 0.3274], ["H", "2i", 0.1534, 0.4367, 0.8714], ["H", "2i", 0.1752, 0.814, 0.2655], ["H", "2i", 0.2369, 1.016, 0.6803], ["H", "2i", 0.3063, 0.2273, 0.2759], ["H", "2i", 0.3117, 0.2489, 0.8942], ["H", "2i", 0.3094, 0.441, 0.0329], ["H", "2i", 0.3186, 0.7872, 0.642], ["H", "2i", 0.3389, 0.824, 0.3933], ["O", "2i", 0.1833, 0.4564, 0.6061], ["O", "2i", 0.1914, 0.8509, 0.3692], ["O", "2i", 0.4034, 0.2382, 0.5578], ["O", "2i", 0.4842, 0.4678, 0.7272], ["N", "2i", 0.0172, 0.1839, 0.3757], ["N", "2i", 0.0369, 0.2724, 0.0109], ["N", "2i", 0.1328, 0.7997, 0.0707], ["N", "2i", 0.3582, 0.3893, 0.6312], ["N", "2i", 0.4451, 0.9655, 0.0444]], "relaxed_in": "r²SCAN+rVV10", "starting_structure": "a measured one from the Crystallography Open Database"}, "values": {"mean_charges_e": {"C": 0.39, "H": 0.27, "O": -0.75, "N": -0.46}, "charges_of_unlike_sites_e": {"C1": 0.44, "C2": 0.3, "C3": 0.01, "C4": 0.29, "C5": 0.31, "C6": 0.98, "H1": 0.52, "H2": 0.53, "H3": 0.13, "H4": 0.09, "H5": 0.62, "H6": 0.09, "H7": 0.1, "H8": 0.08, "H9": 0.09, "H10": 0.11, "H11": 0.63, "O1": -0.58, "O2": -1.27, "O3": -0.61, "O4": -0.56, "N1": -1.07, "N2": -0.87, "N3": -0.69, "N4": 0.88, "N5": -0.56}, "mean_basin_volumes_Å3": {"C": 8.3, "H": 4.4, "O": 16.7, "N": 10.7}}, "ground_state": {"method": "r²SCAN+rVV10", "program": "our DFT code", "energy_above_hull_meV_per_atom": 373, "magnetic_order": "none"}, "notes_on_the_results": {"notes": ["The remaining notes are on the crystal's structure and ground state.", "Its volume ends 5% smaller than in the measured structure from which it began. The calculation leaves out thermal and zero-point expansion."]}, "run_times": {"this_property": ["Our DFT code, r²SCAN+rVV10 single point with Bader charges (52 atoms, 90 k-points): 21 s on 16 vCPUs (AMD EPYC)."]}}